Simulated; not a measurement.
{"formula": "EuBi2O4Br", "space_group": "P4/mmm", "property": "infrared spectrum", "method": {"name": "r²SCAN, from the harmonic vibrations at Γ and the Born charges, with those charges from Berry phases, and with the electronic permittivity in HSE06", "program": "dft", "known_error": "In our tests of r²SCAN on 200 measured infrared and Raman lines of 41 crystals, half of the frequencies were within 1.6% and nine in ten within 7%, soft ones worst, but no intensity was compared with a measurement; none of those tests was on a magnet."}, "notes": ["By symmetry, the optical modes are 2A1g + B1g + 3Eg, seen in Raman spectra alone; 3A2u + 4Eu, seen in infrared spectra alone; and B2u, seen in neither.", "Only a few kinds of bond are examined in naming a mode's motion, so it may also stretch others.", "The magnetic order has less symmetry than the atoms, and the modes are averaged over its domains, so any splitting that it causes is left out.", "The lines are at their harmonic, transverse frequencies. Stability away from Γ wasn't calculated. Intensities are areas, averaged over directions and for a mole of the formula as it's written. A relative one has the largest as 100, and is null where symmetry forbids the line. Brackets give the direction of the field that is absorbed. Only the main shares of the kinetic energy are given.", "The values leave out spin–orbit coupling.", "The remaining notes are on the crystal's structure and ground state.", "r²SCAN puts Eu's filled 4f levels too high, which narrows the gap of a compound of divalent Eu or closes it, and its volume can be 5% too small. It also binds trivalent Eu too weakly, by about 0.6 eV for each Eu atom beyond its usual error, in our test against measurement.", "Beside the open 4f shell of trivalent Ce, Eu or Yb, the gap in r²SCAN usually opens at the 4f levels, and was 4 to 8 times too narrow in our tests on five oxides.", "r²SCAN can choose the wrong magnetic order, or give one to a crystal that really has none."], "caution": "Some of these results are doubtful; see the notes after them.", "values": {"infrared_active_lines": 7, "strongest_line_cm-1": 282, "its_intensity_km_per_mol": 4351, "total_intensity_km_per_mol": 6656, "highest_polar_longitudinal_frequency_cm-1": 524, "lines": [{"frequency_cm-1": 56, "symmetry": "Eg", "relative_intensity": null, "raman_active": true, "kinetic_energy": "Bi 96%"}, {"frequency_cm-1": 66, "symmetry": "Eu (⊥ c)", "relative_intensity": 6, "raman_active": false, "kinetic_energy": "Br 87%"}, {"frequency_cm-1": 81, "symmetry": "A2u (∥ c)", "relative_intensity": 3, "raman_active": false, "kinetic_energy": "Br 86%"}, {"frequency_cm-1": 110, "symmetry": "Eu (⊥ c)", "relative_intensity": 3, "raman_active": false, "kinetic_energy": "Eu 68%, Bi 27%"}, {"frequency_cm-1": 118, "symmetry": "A1g", "relative_intensity": null, "raman_active": true, "kinetic_energy": "Bi 95%"}, {"frequency_cm-1": 191, "symmetry": "A2u (∥ c)", "relative_intensity": 0, "raman_active": false, "kinetic_energy": "Eu 67%, Bi 32%"}, {"frequency_cm-1": 267, "symmetry": "Eg", "relative_intensity": null, "raman_active": true, "kinetic_energy": "O 96%", "motion": "stretches Bi–O"}, {"frequency_cm-1": 282, "symmetry": "Eu (⊥ c)", "relative_intensity": 100, "raman_active": false, "kinetic_energy": "O 88%", "motion": "stretches Bi–O"}, {"frequency_cm-1": 314, "symmetry": "B2u", "relative_intensity": null, "raman_active": false, "kinetic_energy": "O 100%"}, {"frequency_cm-1": 397, "symmetry": "B1g", "relative_intensity": null, "raman_active": true, "kinetic_energy": "O 100%"}, {"frequency_cm-1": 415, "symmetry": "A2u (∥ c)", "relative_intensity": 28, "raman_active": false, "kinetic_energy": "O 91%"}, {"frequency_cm-1": 439, "symmetry": "Eg", "relative_intensity": null, "raman_active": true, "kinetic_energy": "O 100%", "motion": "stretches Bi–O"}, {"frequency_cm-1": 441, "symmetry": "Eu (⊥ c)", "relative_intensity": 13, "raman_active": false, "kinetic_energy": "O 100%", "motion": "stretches Bi–O"}, {"frequency_cm-1": 523, "symmetry": "A1g", "relative_intensity": null, "raman_active": true, "kinetic_energy": "O 95%"}]}, "structure": {"cell": {"a": 3.911, "c": 9.298}, "sites": [["Eu", "1a", 0, 0, 0], ["Bi", "2h", 0.5, 0.5, 0.2702], ["O", "4i", 0, 0.5, 0.1534], ["Br", "1b", 0, 0, 0.5]], "relaxed_in": "r²SCAN", "starting_structure": "a measured one from the Crystallography Open Database"}, "ground_state": {"method": "r²SCAN", "program": "dft", "energy_above_hull_meV_per_atom": 0, "magnetic_order": "antiferromagnetic"}, "notes_on_the_results": {"notes": ["Those differ slightly, which adds to the error of any difference between the runs, and can by itself fail a check.", "The field's k-mesh was a little too coarse. So HSE06's response is corrected by half of the change that PBEsol+U shows from that mesh to a converged one, since HSE06's electronic permittivity changed by about that share in our tests. Uncorrected, the mean electronic permittivity is 5.18. In our tests HSE06's electronic permittivity was 5% below the measured one in MnO, but 20 and 51% above it in two compounds of Eu.", "The Born charges, as means over directions and each element's atoms, are 3.78 for Eu, 4.41 for Bi, −2.68 for O and −1.91 for Br. A line's dipole needn't follow from the mean Born charges, since their principal values run from 3.01 to 5.12 for Bi and from −3.77 to −2.13 for O.", "The remaining notes are on the crystal's structure and ground state.", "Its Eu has a moment of about 6 μB, which marks it as trivalent, or nearly so. The real trivalent ion has no moment in its ground state, since its orbital moment, which is left out here, cancels its spin. r²SCAN also puts its one empty majority-spin 4f level at or just above the Fermi level, which closes any real gap or makes it far too narrow."]}, "run_times": {"this_property": ["r²SCAN finite-difference Γ-point phonons with their ground state (16 atoms, 128 k-points, spin-polarised): 4.7 min on 16 vCPUs (AMD EPYC).", "r²SCAN single point with Berry-phase polarisation, 14 runs (16 atoms, 250 k-points, spin-polarised): 15 to 82 s each on 16 vCPUs (AMD EPYC), summing to 11 min.", "HSE06 single point (16 atoms, 32 k-points, spin-polarised): 25 s on 16 vCPUs (AMD EPYC).", "HSE06 DFPT permittivity and Born charges with their ground state (16 atoms, 32 k-points, spin-polarised): 39 min on 32 vCPUs (AMD EPYC).", "PBEsol+U single point, 5 runs (16 atoms, spin-polarised): from 9 s (18 k-points, light settings) to 38 s (128 k-points) on 4 vCPUs (AMD EPYC), summing to 80 s.", "PBEsol+U search for the lowest filling of the orbitals, 2 runs (16 atoms, 12 k-points, spin-polarised, light settings): 8 to 30 s each on 4 vCPUs (AMD EPYC).", "PBEsol+U single point with band energies, 2 runs (16 atoms, 128 k-points, spin-polarised): 12 s (bands at 16 k-points) and 18 s (bands at 65 k-points) on 16 vCPUs (AMD EPYC).", "PBEsol+U DFPT permittivity and Born charges with their ground state (16 atoms, 32 k-points, spin-polarised): 1.9 min on 16 vCPUs (AMD EPYC).", "PBEsol+U DFPT permittivity and Born charges with their ground state (16 atoms, 80 k-points, further k-points of its own for the field's response, spin-polarised): 2.2 min on 16 vCPUs (AMD EPYC).", "Together these used 27 vCPU-hours."]}}